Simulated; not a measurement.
{"formula": "Zn2NF", "space_group": "I-42d", "property": "dielectric response", "method": {"name": "r²SCAN perturbation theory, at 0 K", "program": "dft", "known_error": "In our tests against measurements, in r²SCAN, electronic permittivities of main-group and closed-shell compounds were typically 4% too high (65 crystals), and static ones under 20 were 4% off (85, mostly measured at room temperature)."}, "notes": ["In our tests on crystals that have gaps under 1.5 eV and no Pb or Bi, the electronic permittivity was up to 40% off.", "The indices and the reflectance, at normal incidence, hold well below the gap and above the vibrations, and the polarisability is by Clausius and Mossotti's relation. A single permittivity is a mean over directions, and the single index and the reflectance follow from the mean electronic permittivity. The principal indices are listed lowest first, and the birefringence is their spread.", "Tensors have x along a and y in the plane of a and b, and a Born tensor is that of the atom at its site's listed position, with a row for each direction of the field.", "The listed frequencies are harmonic, at Γ and transverse, with each degenerate set given once. Stability away from Γ wasn't calculated.", "The static permittivity is for a cell that keeps its shape, so it leaves out any part from a piezoelectric strain.", "The remaining notes are on the crystal's structure and ground state.", "The gap in r²SCAN is typically 20 to 30% too narrow, by our tests."], "caution": "Some of these results are doubtful; see the notes after them.", "structure": {"cell": {"a": 4.636, "c": 9.806}, "sites": [["Zn", "8d", 0.1866, 0.25, 0.125], ["N", "4a", 0, 0, 0], ["F", "4b", 0, 0, 0.5]], "relaxed_in": "r²SCAN", "starting_structure": "a calculated one from the Alexandria database"}, "values": {"static_permittivity": 15.5, "electronic_permittivity": 4.58, "ionic_permittivity": 10.9, "refractive_index": 2.14, "principal_refractive_indices": [2.131, 2.146, 2.146], "birefringence": 0.014, "reflectance_below_the_gap": 0.132, "electronic_polarisability_Å3_per_formula_unit": 6.85, "static_permittivity_tensor": [[16.9, 0, 0], [0, 16.9, 0], [0, 0, 12.7]], "electronic_permittivity_tensor": [[4.6, 0, 0], [0, 4.6, 0], [0, 0, 4.54]], "born_charges_e": [{"site": "Zn", "mean": 1.85, "tensor": [[1.94, 0, 0], [0, 1.81, 0.34], [0, 0.42, 1.79]]}, {"site": "N", "mean": -1.97, "tensor": [[-1.92, -0.01, 0], [0.01, -1.92, 0], [0, 0, -2.08]]}, {"site": "F", "mean": -1.72, "tensor": [[-1.83, -0.13, 0], [0.13, -1.83, 0], [0, 0, -1.51]]}], "infrared_active_frequencies_cm-1": [69, 120, 133, 180, 201, 211, 563, 624, 694], "permittivity_that_each_adds": [0.08, 4.98, 1.9, 0.57, 1.61, 1.05, 0.33, 0.13, 0.24], "other_optical_frequencies_cm-1": [113, 181, 191, 193, 329, 721], "highest_polar_longitudinal_frequency_cm-1": 750}, "ground_state": {"method": "r²SCAN", "program": "dft", "energy_above_hull_meV_per_atom": 29, "magnetic_order": "none"}, "notes_on_the_results": {"notes": ["The least direct gap is only 1.37 eV in r²SCAN, whose gaps are usually too narrow, so the electronic permittivity and the figures that grow with it may be too large. In our tests r²SCAN's ε∞ was 7% above measurement in GaAs, but 29% in Cu₂O, whose band edge has d states.", "Of the 10.9 that the ions add to the mean permittivity, 4.98 comes from the vibration at 120 cm⁻¹ (kinetic energy 74% Zn and 17% F), 1.90 from that at 133 cm⁻¹ (60% Zn and 38% F) and 1.61 from that at 201 cm⁻¹ (88% F and 10% Zn). The polar vibrations' mean frequency, weighted by what each adds and taken over inverse squares, is 142 cm⁻¹.", "The lowest optical vibration's kinetic energy is 98% Zn, and the highest one's 98% N.", "The remaining notes are on the crystal's structure and ground state.", "The crystal lies 29 meV per atom above another structure of this formula, one from our own calculations in space group Pbam."]}, "run_times": {"this_property": ["r²SCAN DFPT Γ-point phonons, permittivity and Born charges with their ground state (8 atoms, 200 k-points, further k-points of its own for the field's response): 34 s on 16 vCPUs (Intel Xeon)."]}}